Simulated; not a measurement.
{"material": "Pnma Pt₂Ge₃(001) on Pm-3m SrTl(110)", "family": "joints between two conductors", "design": {"substrate": "SrTl", "film": "Pt2Ge3", "fit": 1}, "method": "One abrupt interface between two stoichiometric slabs in vacuum, at 0 K, with the film strained to the substrate. Indices are on the axes of each space group's standard setting. Each crystal was relaxed beforehand in r²SCAN+rVV10 in VASP. The learned potential PET-MAD ranked its faces and endings, and with D3 chose the arrangement, and but for magnetic metals and some other magnets set the film's thinning and inner displacements and each slab's far face, which DFT holds as they are. r²SCAN+rVV10 in our DFT code (PAW, 480 eV, dipole correction) relaxed up to 6 Å on each side of the interface, and the same atoms of each slab alone, for up to three pairs of endings. The values are those of the pair with the highest work of separation less the cost of its two cuts, which is the potential's less what the bare slabs gain in DFT.", "check_against_measurements": {"summary": "The works were compared with published values for 30 pairs. The 6 pairs of solid elements, whose values rest on estimated surface energies, were 0.27 J/m² off (root mean square), but the 24 of a metal on a carbide, nitride or boride, mostly measured as liquid drops and then raised by 28% (the median by which the solid metals' calculated surface energies exceed their liquids' measured surface tensions), were 1.3 J/m² too high on average, and their differences hardly beat predicting none (1.15 against 1.26 J/m²). The work functions of 41 faces, nearly all of elements, were 0.31 eV off, and 0.11 eV too low on average. Works between other compounds, and the distance, are unchecked. About a fifth of the library was added after this comparison: most of its magnets, ordered alloys and semimetals, every crystal of over 24 atoms, and those with Pr, Nd or a noble gas.", "properties": {"work of separation": {"bar": "missed, with an error in a change of 1.18 J/m², against a bar of 0.45 and 1.44 for predicting no change", "least_change_taken_as_resolved": "1.45 J/m²"}, "contact potential": {"bar": "missed, with an error in a change of 0.41 eV, against a bar of 0.30 and 0.82 for predicting no change", "least_change_taken_as_resolved": "0.45 eV"}}}, "warnings": ["Nothing tests how far the two crystals would react in time, or whether this interface could be grown. Other faces, endings or oxygen contents can give very different values."], "substrate": {"formula": "SrTl", "space_group": "Pm-3m", "lattice_lengths_A": [4.033, 4.033, 4.033], "face": "(110)", "cells_in_the_ending": 1, "outer_planes_before_relaxing": "SrTl, SrTl at 2.9 Å", "on_the_relaxed_bare_face": "each element's outermost atom lies at a depth of 0.0 Å for Sr and 0.2 Å for Tl", "bare_work_function_eV": 3.22}, "film": {"formula": "Pt2Ge3", "space_group": "Pnma", "lattice_lengths_A": [16.372, 3.434, 6.205], "face": "(001)", "cells_in_the_ending": 1, "outer_planes_before_relaxing": "Ge₂, PtGe at 0.7 Å, Pt at 0.9 Å, Pt₂ at 1.5 Å", "on_the_relaxed_bare_face": "each element's outermost atom lies at a depth of 0.0 Å for Ge and 0.7 Å for Pt", "note": "The lattice lengths are the unstrained crystal's, and the bare levels the strained film's.", "bare_work_function_eV": 4.73}, "fit": "2 cells of Pt₂Ge₃(001) on 5 of SrTl(110), with [010] along [1-11], in 115.0 Å² and 130 atoms; the film is strained by +4.8% and −2.4% in the plane and −0.6% along its normal", "values": {"work_of_separation_J_per_m2": 1.74, "shortest_distance_across_A": 2.8, "contact_potential_eV": 1.51}, "standard_errors": {}, "definitions": {"work_of_separation_J_per_m2": "The energy to part the interface into two relaxed slabs, with the film still strained.", "shortest_distance_across_A": "The shortest distance between an atom of the substrate and one of the film.", "contact_potential_eV": "The film's work function less the substrate's, on the bare faces that join."}, "search": ["the learned potential PET-MAD, with D3's dispersion, relaxed 32 placings of 2 pairs of endings, and has a work of separation of 1.75 J/m² for this one", "SrTl ends, before relaxing and in one cell of its face, in SrTl, SrTl at 2.9 Å", "Pt₂Ge₃ ends, before relaxing and in one cell of its face, in Ge₂, PtGe at 0.7 Å, Pt at 0.9 Å, Pt₂ at 1.5 Å"], "other_endings": ["in the same DFT with Pt₂Ge₃ ending in Ge, Pt at 0.9 Å, PtGe at 1.6 Å, Ge at 2.2 Å (the cut goes through a plane of Ge₂, and leaves it partly filled, with Ge), which ranks 0.42 J/m² behind: contact potential +1.44 eV and work of separation 1.44 J/m², with a bare work function of 4.66 eV for Pt₂Ge₃ and Ge–Tl nearest across (its joined cell's furthest atom, of Pt, moved 2.00 Å; less sure, for a rearranged joined cell and a slab that may have changed form)"], "bonding": "shortest distance across 2.80 Å (Ge–Tl, the film's atom first); contacts within 1.17 times their covalent radii and 0.7 Å of both atoms' shortest: Ge–Tl 4.3 per nm² at 2.80–2.95 Å, Ge–Sr 10.4 per nm² at 2.95–3.58 Å, Pt–Tl 5.2 per nm² at 2.97–3.14 Å, Pt–Sr 7.8 per nm² at 3.27–3.78 Å", "structure": {"cell_A": [[4.033, 5.704, 0.0], [-12.099, 11.407, 0.0], [0.0, 0.0, 38.4]], "symbols": "Sr Tl Sr Tl Sr Tl Sr Tl Sr Tl Sr Tl Sr Tl Sr Tl Sr Tl Sr Tl Sr Tl Sr Tl Sr Tl Sr Tl Sr Tl Sr Tl Sr Tl Sr Tl Sr Tl Sr Tl Sr Tl Sr Tl Sr Tl Sr Tl Sr Tl Ge Ge Ge Pt Pt Pt Pt Ge Ge Ge Ge Ge Ge Pt Pt Pt Pt Ge Ge Ge Ge Ge Ge Pt Pt Pt Pt Ge Ge Ge Ge Ge Ge Pt Pt Pt Pt Ge Ge Ge Ge Ge Ge Pt Pt Pt Pt Ge Ge Ge Ge Ge Ge Pt Pt Pt Pt Ge Ge Ge Ge Ge Ge Pt Pt Pt Pt Ge Ge Ge Ge Ge Ge Pt Pt Pt Pt Ge Ge Ge", "substrate_atoms": 50, "positions_from_the_learned_potential_A": [[-8.07, 11.42, 6.89], [-6.05, 14.28, 7.11], [-8.07, 14.26, 9.89], [-6.05, 11.41, 9.72], [-8.07, 11.41, 12.69], [-6.05, 14.26, 12.69], [-8.11, 14.15, 15.55], [-6.39, 11.17, 15.9], [-8.56, 11.26, 18.95], [-6.59, 14.12, 19.19], [-4.03, 5.71, 6.89], [-2.02, 8.57, 7.11], [-4.04, 8.56, 9.89], [-2.01, 5.71, 9.72], [-4.03, 5.7, 12.69], [-2.02, 8.56, 12.69], [-4.05, 8.68, 15.47], [-1.88, 5.82, 15.48], [-3.87, 6.2, 18.21], [-1.63, 8.75, 18.06], [-4.03, 11.42, 6.89], [-6.05, 8.57, 7.11], [-8.07, 8.56, 9.89], [-6.05, 5.71, 9.72], [-4.03, 11.41, 12.69], [-6.05, 8.56, 12.69], [-8.28, 8.27, 15.69], [-6.03, 5.7, 15.52], [-3.8, 10.99, 19.15], [-6.13, 8.72, 18.15], [-0.0, 0.01, 6.89], [2.01, 2.87, 7.11], [-0.0, 2.85, 9.89], [-10.08, 11.41, 9.72], [0.0, 0.0, 12.69], [2.02, 2.85, 12.69], [-0.03, 2.84, 15.52], [-9.98, 11.26, 15.5], [3.88, 5.66, 18.05], [1.94, 2.82, 18.23], [-0.0, 5.71, 6.89], [-2.02, 2.87, 7.11], [-0.0, 8.56, 9.89], [2.02, 5.71, 9.72], [-0.0, 5.7, 12.69], [-2.02, 2.85, 12.69], [0.17, 8.62, 15.45], [1.89, 5.68, 15.38], [0.02, 5.72, 18.57], [-2.12, 2.98, 18.69], [-5.17, 7.05, 31.51], [-9.85, 9.8, 31.49], [-0.73, 4.56, 30.95], [-8.11, 14.98, 30.85], [-3.56, 12.22, 30.79], [-0.48, 2.26, 30.32], [-5.16, 4.99, 30.23], [-7.94, 8.85, 30.19], [-2.73, 5.44, 29.75], [1.89, 2.82, 29.49], [-7.19, 14.43, 28.65], [-2.67, 11.78, 28.52], [-1.45, 2.7, 28.1], [-4.28, 6.54, 27.88], [-8.83, 9.28, 27.84], [-1.79, 5.02, 27.35], [-9.33, 13.68, 27.23], [-4.47, 12.68, 27.03], [0.34, 1.78, 26.6], [-4.18, 4.45, 26.43], [-5.19, 7.08, 25.65], [-9.64, 9.76, 25.49], [-1.0, 4.6, 25.05], [-8.0, 15.03, 24.85], [-3.59, 12.2, 24.71], [-0.4, 2.37, 24.27], [-5.12, 4.99, 24.21], [-7.86, 8.85, 24.0], [-2.74, 5.44, 23.48], [-10.07, 14.21, 23.47], [-7.0, 14.39, 22.63], [-2.53, 11.72, 22.33], [-1.22, 2.65, 21.9], [-4.16, 6.65, 21.73], [-8.71, 9.5, 21.76], [-2.06, 4.8, 21.1], [-9.1, 13.89, 21.18], [-4.65, 12.86, 21.37], [0.69, 1.71, 20.53], [-4.66, 4.51, 20.48], [-3.16, 9.9, 31.51], [-7.83, 12.65, 31.49], [1.28, 7.42, 30.95], [-10.12, 12.12, 30.85], [-5.57, 9.36, 30.79], [1.54, 5.11, 30.32], [-3.15, 7.84, 30.23], [-5.92, 11.71, 30.19], [-0.71, 8.29, 29.75], [3.9, 5.67, 29.49], [-9.2, 11.58, 28.65], [-4.69, 8.93, 28.52], [0.56, 5.56, 28.1], [-2.27, 9.39, 27.88], [-6.81, 12.14, 27.84], [0.23, 7.87, 27.35], [-11.35, 10.83, 27.23], [-6.49, 9.83, 27.03], [2.36, 4.63, 26.6], [-2.16, 7.3, 26.43], [-3.18, 9.93, 25.65], [-7.77, 12.6, 25.47], [1.25, 7.37, 25.05], [-10.2, 12.06, 24.81], [-5.54, 9.38, 24.75], [1.31, 5.02, 24.27], [-3.06, 7.81, 24.23], [-5.95, 11.67, 23.98], [-0.6, 8.31, 23.59], [3.67, 5.72, 23.4], [-9.42, 11.72, 22.45], [-4.78, 8.93, 22.38], [0.33, 5.58, 21.93], [-2.37, 9.23, 21.92], [-6.93, 12.02, 21.69], [0.4, 8.01, 21.29], [-7.44, 16.4, 21.15], [-6.45, 9.74, 20.77], [2.25, 4.7, 20.5], [-1.93, 7.23, 20.5]], "relaxed_positions_A": [[-8.07, 11.42, 6.89], [-6.05, 14.28, 7.11], [-8.07, 14.26, 9.89], [-6.05, 11.41, 9.72], [-8.07, 11.41, 12.69], [-6.05, 14.26, 12.69], [-8.08, 14.13, 15.54], [-6.35, 11.23, 15.95], [-8.62, 11.19, 18.94], [-6.68, 14.04, 19.31], [-4.03, 5.71, 6.89], [-2.02, 8.57, 7.11], [-4.04, 8.56, 9.89], [-2.01, 5.71, 9.72], [-4.03, 5.7, 12.69], [-2.02, 8.56, 12.69], [-4.02, 8.72, 15.48], [-1.95, 5.79, 15.49], [-3.87, 6.29, 18.28], [-1.83, 8.98, 18.17], [-4.03, 11.42, 6.89], [-6.05, 8.57, 7.11], [-8.07, 8.56, 9.89], [-6.05, 5.71, 9.72], [-4.03, 11.41, 12.69], [-6.05, 8.56, 12.69], [-8.25, 8.28, 15.66], [-5.98, 5.72, 15.53], [-4.0, 11.42, 19.24], [-6.08, 8.82, 18.13], [-0.0, 0.01, 6.89], [2.01, 2.87, 7.11], [-0.0, 2.85, 9.89], [-10.08, 11.41, 9.72], [0.0, 0.0, 12.69], [2.02, 2.85, 12.69], [-0.04, 2.87, 15.55], [-10.0, 11.25, 15.52], [3.84, 5.63, 18.02], [1.99, 2.78, 18.24], [-0.0, 5.71, 6.89], [-2.02, 2.87, 7.11], [-0.0, 8.56, 9.89], [2.02, 5.71, 9.72], [0.0, 5.7, 12.69], [-2.02, 2.85, 12.69], [0.12, 8.58, 15.52], [1.94, 5.68, 15.34], [0.03, 5.72, 18.5], [-2.15, 3.0, 18.69], [-5.16, 7.03, 31.48], [-9.84, 9.79, 31.46], [-0.72, 4.55, 30.93], [-8.1, 14.96, 30.83], [-3.55, 12.2, 30.77], [-0.47, 2.24, 30.3], [-5.16, 4.98, 30.21], [-7.93, 8.84, 30.16], [-2.72, 5.43, 29.73], [1.9, 2.8, 29.47], [-7.18, 14.42, 28.63], [-2.66, 11.76, 28.49], [-1.44, 2.69, 28.07], [-4.27, 6.53, 27.85], [-8.82, 9.27, 27.81], [-1.78, 5.01, 27.33], [-9.33, 13.66, 27.2], [-4.46, 12.66, 27.01], [0.35, 1.77, 26.58], [-4.17, 4.44, 26.41], [-5.18, 7.07, 25.63], [-9.61, 9.72, 25.48], [-1.0, 4.55, 25.05], [-7.97, 15.02, 24.84], [-3.79, 12.12, 24.63], [-0.39, 2.34, 24.25], [-5.15, 5.01, 24.21], [-7.81, 8.8, 24.04], [-2.72, 5.42, 23.45], [-10.06, 14.18, 23.48], [-7.04, 14.36, 22.62], [-2.38, 11.58, 22.19], [-1.16, 2.59, 21.88], [-4.1, 6.67, 21.67], [-8.72, 9.41, 21.76], [-1.99, 4.74, 21.09], [-9.1, 13.86, 21.19], [-4.56, 12.71, 22.01], [0.73, 1.62, 20.49], [-4.57, 4.46, 20.49], [-3.15, 9.89, 31.48], [-7.82, 12.64, 31.46], [1.29, 7.4, 30.93], [-10.11, 12.11, 30.83], [-5.56, 9.35, 30.77], [1.55, 5.1, 30.3], [-3.14, 7.83, 30.21], [-5.91, 11.69, 30.16], [-0.7, 8.28, 29.73], [3.91, 5.65, 29.47], [-9.19, 11.56, 28.63], [-4.68, 8.91, 28.49], [0.57, 5.54, 28.07], [-2.26, 9.38, 27.85], [-6.8, 12.12, 27.81], [0.24, 7.86, 27.33], [-11.34, 10.81, 27.2], [-6.48, 9.81, 27.01], [2.37, 4.62, 26.58], [-2.15, 7.29, 26.41], [-3.17, 9.92, 25.63], [-7.83, 12.6, 25.48], [1.26, 7.35, 25.04], [-10.23, 11.99, 24.76], [-5.48, 9.36, 24.72], [1.31, 4.99, 24.26], [-3.02, 7.79, 24.19], [-6.15, 11.57, 24.0], [-0.59, 8.33, 23.56], [3.67, 5.69, 23.37], [-9.44, 11.65, 22.4], [-4.8, 8.91, 22.34], [0.36, 5.57, 21.95], [-2.41, 9.14, 21.8], [-6.94, 12.0, 21.66], [0.46, 7.99, 21.28], [-7.45, 16.31, 21.11], [-6.48, 9.71, 20.75], [2.22, 4.65, 20.51], [-1.81, 7.15, 20.49]], "largest_force_eV_per_A": 0.052}, "run_times": ["structure search with the learned potential PET-MAD and D3 (130 atoms): 319 s on 16 vCPUs (AMD EPYC).", "r²SCAN+rVV10 relaxation of a slab in our DFT code, 5 runs (50 to 130 atoms): 80 to 729 s each on 16 vCPUs (Intel Xeon).", "r²SCAN+rVV10 single point of a slab in our DFT code, 4 runs (50 to 130 atoms): 90 to 451 s each on 16 vCPUs (Intel Xeon).", "r²SCAN+rVV10 single point of a slab in our DFT code (130 atoms): 166 s on 60 vCPUs (Intel Xeon)."]}